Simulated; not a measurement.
{"formula": "YMgGa", "space_group": "P6_3/mmc", "property": "optical response and colour of a metal", "method": {"name": "r²SCAN", "program": "dft", "known_error": "In our tests on 21 metals, its reflectance near 633 nm missed the measured one by 4 percentage points in the median, but by 19 to 28 in copper, TiN and AuAl₂, and in an earlier test by 38 in VN."}, "notes": ["The spectrum is that of independent particles, without local fields or spin–orbit coupling. The free electrons' damping isn't calculated, but taken as 0.1 eV. The transitions between bands are smeared by 0.1 eV, and their lifetimes, which would smooth peaks and dips, are left out.", "A reflectance is a flat surface's at normal incidence, and the colour is that of its mirror reflection in daylight. They and ε are means over polarisations. The film is free-standing and has that mean ε, and the sunlight is AM1.5G. The sphere is far smaller than the wavelength, and a value for a range is a mean over photon energy.", "The lowest plasmon is taken as the first energy at which ε₁ rises through zero with an ε₂ under 2, or under 5 if that zero is sharp. The strongest peak of energy loss can lie far higher. Over 8 eV ε₁ often grazes zero, so the plasmon can be many eV wide, and another zero could have counted. Its energy hasn't been tested against measurement."], "values": {"unscreened_plasma_energy_of_free_electrons_eV": 3.15, "least_unscreened_plasma_energy_over_polarisations_eV": 2.78, "polarisation_of_plasmon_and_onset": "along c", "lowest_plasmon_eV": 13.5, "interband_onset_eV": null, "reflectance_percent": {"450 nm": 59, "550 nm": 57, "633 nm": 55, "650 nm": 55}, "permittivity_at_633_nm": {"ε1": 7.1, "ε2": 27}, "interband_ε2": {"0.5 eV": 26, "0.75 eV": 19, "1 eV": 15, "1.25 eV": 21, "1.5 eV": 28, "2 eV": 27, "3 eV": 21, "5 eV": 6.8}, "colour_CIELAB": {"L*": 80, "a*": 0, "b*": -3, "C*": 3}, "sunlight_absorbed_by_an_opaque_piece_percent": 45, "daylight_through_a_10_nm_film_percent": 16, "width_of_hyperbolic_range_eV": 0.0, "absorption_of_a_small_sphere_in_water_um2_per_um3": {"400 to 700 nm": 11, "700 to 1350 nm": 3.7}, "mean_interband_ε2_from_800_to_2500_nm": 20}, "structure": {"cell": {"a": 4.988, "c": 6.14}, "sites": [["Y", "2c", "1/3", "2/3", 0.25], ["Mg", "2a", 0, 0, 0], ["Ga", "2d", "1/3", "2/3", 0.75]], "relaxed_in": "r²SCAN", "starting_structure": "a calculated one from the Open Quantum Materials Database"}, "ground_state": {"method": "r²SCAN", "program": "dft", "energy_above_hull_meV_per_atom": 61, "magnetic_order": "none"}, "notes_on_the_results": {"notes": ["The free electrons' plasma energy is 3.15 eV (2.8 across c and 3.8 along c). The plasmon is given for light polarised along c, where the crystal conducts best. That polarisation's ε₁ first rises through zero at 0.96 eV, but with an ε₂ of 13 that is too damped to count as a plasmon. The lowest zero that is sharp, or has little loss, is the plasmon at 13.50 eV.", "Up to 8 eV, the mean ε₂ of the transitions between bands has local peaks of 26 at 0.5 eV and 28 at 1.7 eV. For light polarised along c, the ε₂ of the transitions between bands is already over 1 at 0.3 eV, the lowest energy that is looked at, so no onset is given. A clear window, in which it stays under 1 just above the plasmon, is looked for only where the plasmon lies under 5 eV.", "The absorption of a small sphere of it in water has no strong, clear peak between 0.5 and 5 eV, but rises to 80 μm² per μm³ by 5 eV. The sphere's plasmon needs ε₁ near −3.5 and a small ε₂.", "From 0.41 eV to 0.95 eV, ε₁ is negative for one polarisation and positive for another, and that is the widest of several such stretches. But to count as hyperbolic it has to be larger in size than ε₂ in both, and no such range is 0.05 eV wide. Within that stretch it comes nearest at 0.76 eV, where ε is 12 + 22i across c and −10 + 18i along c.", "The remaining notes are on the crystal's structure and ground state.", "The crystal's relaxation began in space group Pnma with 12 atoms in the primitive cell, and ended within 0.03 Å of the higher symmetry of space group P6_3/mmc.", "The crystal lies 61 meV per atom above another structure of this formula, a measured one (COD 2216819) in space group P-62m."]}, "run_times": {"this_property": ["r²SCAN single point with independent-particle optics (6 atoms, 567 k-points, 83 bands, k·p interpolation between the k-points): 66 s on 4 vCPUs (Intel Xeon)."]}}